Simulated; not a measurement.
{"formula": "AgGe2SbTe4", "space_group": "Fmm2", "property": "electric field gradients and quadrupole couplings", "method": {"name": "r²SCAN+rVV10", "program": "dft", "known_error": "In our tests on 74 crystals, 83 quadrupole couplings of various elements lay typically 10% from the measured ones, and within 25% four times in five, though small ones can be far off."}, "notes": ["The gradients are for atoms at rest. Vzz is the tensor's principal value of largest size. A coupling is the size of eQVzz/h, for the isotope's tabulated quadrupole moment Q (Stone, IAEA, INDC(NDS)-0833, 2021). A site's number counts its element's sites in the structure's order.", "Spin–orbit coupling is left out, which can move the gradients at and beside Sb and Te. In our tests it moved some heavy elements' by next to nothing, and Bi's in Bi₂Se₃ by over half.", "The remaining notes are on the crystal's structure and ground state.", "r²SCAN+rVV10 puts Cu's and Ag's filled d levels too high, so such a compound's gap is typically 0.6 to 1.1 eV too narrow, and can close."], "caution": "Some of these results are doubtful; see the notes after them.", "structure": {"cell": {"a": 8.433, "b": 12.033, "c": 8.742}, "sites": [["Ag", "4a", 0, 0, 0], ["Ge", "8b", 0.25, 0.25, 0.2328], ["Sb", "4a", 0, 0, 0.4901], ["Te", "8c", 0, 0.2452, 0.9448], ["Te", "8d", 0.2439, 0, 0.715]], "relaxed_in": "r²SCAN+rVV10", "starting_structure": "a calculated one from the Alexandria database"}, "values": {"sites": {"Ag": {"Vzz_1e21_V_per_m2": -2.28, "asymmetry": 0.41}, "Ge": {"Vzz_1e21_V_per_m2": 2.56, "asymmetry": 0.73, "isotope": "73Ge", "quadrupole_coupling_size_MHz": 12.1, "highest_NQR_line_MHz": 1.93}, "Sb": {"Vzz_1e21_V_per_m2": -5.14, "asymmetry": 0.75, "Vzz_axis": "along c", "isotope": "121Sb", "quadrupole_coupling_size_MHz": 67.5, "highest_NQR_line_MHz": 18.6}, "Te1": {"Vzz_1e21_V_per_m2": -8.19, "asymmetry": 0.7}, "Te2": {"Vzz_1e21_V_per_m2": 30.6, "asymmetry": 0.97}}}, "ground_state": {"method": "r²SCAN+rVV10", "program": "dft", "energy_above_hull_meV_per_atom": 40, "magnetic_order": "none"}, "notes_on_the_results": {"notes": ["By Löwdin's projections, Sb's p orbital along the axis of Vzz holds 0.97 electrons, and the two across it 0.93 each on average. These counts move charge from anions to cations, so they compare only between sites with like neighbours, and to about 0.03 electron. In our tests an imbalance of under 0.2 electron followed the gradient poorly.", "At Ag, Ge, Te1 and Te2, a coarser mesh of k-points may change the gradient by up to a quarter, or by 0.04 × 10²¹ V/m² where it is small.", "Where the asymmetry is near 1, Vzz's sign and axis say little."]}, "run_times": {"this_property": ["r²SCAN+rVV10 single point with electric field gradients, 2 runs (8 atoms): 22 s (864 k-points) and 36 s (2,025 k-points) on 16 vCPUs (AMD EPYC).", "r²SCAN+rVV10 single point (8 atoms, 400 k-points): 60 s on 4 vCPUs (AMD EPYC).", "Together these used 19 vCPU-minutes."]}}